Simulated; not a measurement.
{"formula": "YSc2SnB", "space_group": "P4/mmm", "property": "Bader charges", "method": {"name": "r²SCAN, with Bader's analysis of the density", "program": "our DFT code", "known_error": "In our tests on over 100 crystals, our DFT code's and VASP's mean charges of an element differed by 0.01 e in the median, and by about 0.3 e at most, in perchlorates, where our DFT code's match a calculation with all the electrons."}, "notes": ["A Bader charge is not an oxidation state: in a salt it's usually smaller, and in an alloy it also counts how the atoms share the space.", "Our own script averages the atoms' charges, and gives any maximum of the density on a bond between two like atoms of a non-metal or metalloid to those atoms.", "Electrons between the atoms, as in an electride, count as an atom's unless the density has a maximum there.", "The values leave out spin–orbit coupling."], "values": {"mean_charges_e": {"Y": 1.59, "Sc": 1.51, "Sn": -2.12, "B": -2.49}, "mean_basin_volumes_Å3": {"Y": 16.3, "Sc": 12.9, "Sn": 45.0, "B": 22.3}}, "structure": {"cell": {"a": 4.698, "c": 4.954}, "sites": [["Y", "1a", 0, 0, 0], ["Sc", "2e", 0, 0.5, 0.5], ["Sn", "1c", 0.5, 0.5, 0], ["B", "1b", 0, 0, 0.5]], "relaxed_in": "r²SCAN", "starting_structure": "a calculated one from the Alexandria database"}, "ground_state": {"method": "r²SCAN", "program": "our DFT code", "energy_above_hull_meV_per_atom": 89, "magnetic_order": "none"}, "run_times": {"this_property": ["Our DFT code, r²SCAN single point with Bader charges (5 atoms, 810 k-points): 10 s on 4 vCPUs (AMD EPYC)."]}}